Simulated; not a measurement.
{"formula": "SnNb2O6", "space_group": "R3", "property": "band gap under pressure", "method": {"name": "r²SCAN, from cells of slightly less and more volume with the shape and atoms relaxed, at 0 K", "program": "dft", "known_error": "In our tests of r²SCAN on nine mostly stiff crystals without moments, the gap's dE/d ln V was on average 1.0 eV from the measured one and its dE/dP 7 meV per GPa, though a soft crystal's error per GPa can be many times that."}, "notes": ["The slopes leave out spin–orbit coupling, which can change them.", "The remaining notes are on the crystal's structure and ground state.", "The gap in r²SCAN is typically 20 to 30% too narrow, by our tests."], "caution": "Some of these results are doubtful; see the notes after them.", "structure": {"cell": {"a": 10.56, "c": 11.664}, "sites": [["Sn", "3a", 0, 0, 0], ["Sn", "3a", 0, 0, 0.2713], ["Sn", "3a", 0, 0, 0.6055], ["Nb", "9b", 0.0043, 0.6559, 0.8281], ["Nb", "9b", 0.0184, 0.3386, 0.1247], ["O", "9b", 0.021, 0.5101, 0.4444], ["O", "9b", 0.0517, 0.3803, 0.9737], ["O", "9b", 0.0519, 0.676, 0.9789], ["O", "9b", 0.0891, 0.1781, 0.1266], ["O", "9b", 0.1793, 0.3599, 0.5034], ["O", "9b", 0.1987, 0.0998, 0.5029]], "relaxed_in": "r²SCAN", "starting_structure": "a guess, made by putting other elements into another crystal's structure, and relaxing or resizing it with learned potentials"}, "values": {"gap_slope_with_pressure_meV_per_GPa": null, "gap_slope_with_log_volume_eV": null, "least_direct_gap_slope_with_log_volume_eV": 3.22, "hydrostatic_bulk_modulus_GPa": 62.3}, "ground_state": {"method": "r²SCAN", "program": "dft", "energy_above_hull_meV_per_atom": 29, "band_gap_eV": 2.52, "band_gap_with_spin_orbit_eV": 2.52, "magnetic_order": "none"}, "notes_on_the_results": {"notes": ["With 2% less and more volume (steps of 0.02 in ln V), and the shape and atoms relaxed, the pressure changes by +1.30 and −1.20 GPa, which is a bulk modulus of 62.3 GPa. Each 1% of volume changes a by 0.25% and c by 0.49%.", "The r²SCAN gap changes by −76 meV when squeezed and by +57 meV when stretched. Those make no single slope, as the top of the valence bands moves to another k-point when squeezed. The squeezed side alone gives a dE/d ln V of 3.82 eV and the stretched side 2.83, and neither counts as a result.", "The least direct gap changes by −68 meV when squeezed and by +61 meV when stretched, so its dE/d ln V is 3.22 eV and its dE/dP is −51.6 meV per GPa.", "A small strain leads to a lower energy, so the structure may be unstable, and these results are for it with its symmetry kept.", "The remaining notes are on the crystal's structure and ground state.", "The crystal lies 29 meV per atom above another structure of this formula, a measured one (COD 9004194) in space group C2/c."]}, "run_times": {"this_property": ["r²SCAN relaxation in a fixed cell, 7 runs (27 atoms, 5×5×5 k-mesh): from 28 s (4 steps) to 54 s (7 steps) on 16 vCPUs (AMD EPYC), summing to 4.4 min.", "r²SCAN single point with band energies, 3 runs (27 atoms, 32 k-points, bands at 32 k-points): 13 to 15 s each on 16 vCPUs (AMD EPYC), summing to 41 s.", "Together these used 82 vCPU-minutes."]}}